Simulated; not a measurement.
{"formula": "Sc2CrSbO8", "space_group": "Cmmm", "property": "Bader charges", "method": {"name": "r²SCAN+U (U = 1 eV on Cr), with Bader's analysis of the density", "program": "our DFT code", "known_error": "In our tests on over 100 crystals, our DFT code's and VASP's mean charges of an element differed by 0.01 e in the median, and by about 0.3 e at most, in perchlorates, where our DFT code's match a calculation with all the electrons."}, "notes": ["Sites are numbered by element in the order of the structure's list, and are given only where an element's atoms differ by 0.05 e or more.", "A Bader charge is not an oxidation state: in a salt it's usually smaller, and in an alloy it also counts how the atoms share the space.", "Our own script averages the atoms' charges, and gives any maximum of the density on a bond between two like atoms of a non-metal or metalloid to those atoms.", "The values leave out spin–orbit coupling.", "The remaining notes are on the crystal's structure and ground state.", "r²SCAN+U can choose the wrong magnetic order, or give one to a crystal that really has none."], "caution": "The crystal's structure or ground state is in some doubt; see the notes after the results.", "values": {"mean_charges_e": {"Sc": 2.14, "Cr": 2.24, "Sb": 3.08, "O": -1.2}, "charges_of_unlike_sites_e": {"O1": -1.09, "O2": -1.3, "O3": -1.21}, "mean_basin_volumes_Å3": {"Sc": 8.2, "Cr": 6.6, "Sb": 9.2, "O": 12.8}}, "structure": {"cell": {"a": 6.514, "b": 6.727, "c": 6.159}, "sites": [["Sc", "4k", 0, 0, 0.2486], ["Cr", "2b", 0.5, 0, 0], ["Sb", "2c", 0.5, 0, 0.5], ["O", "4g", 0.2269, 0, 0], ["O", "4h", 0.2017, 0, 0.5], ["O", "8n", 0, 0.3141, 0.2423]], "relaxed_in": "r²SCAN+U (U = 1 eV on Cr)", "starting_structure": "a calculated one from the Alexandria database"}, "ground_state": {"method": "r²SCAN+U", "program": "our DFT code", "energy_above_hull_meV_per_atom": 99, "magnetic_order": "ferromagnetic", "kind_of_order_is_decided_in_this_method": false}, "notes_on_the_results": {"notes": ["The remaining notes are on the crystal's structure and ground state.", "The magnetic order is undecided, since the lowest states are too close to rank with confidence.", "The gap depends on the order: in r²SCAN+U and on the same k-points, another state, with opposed spins and no net moment, has a gap that is 0.09 eV wider.", "In our tests on oxides of tetravalent or pentavalent Cr, so narrow a gap in r²SCAN with a U was typically a quarter of HSE06's. So it may be several times too narrow, though the only one that we could set against measurement was too wide."]}, "run_times": {"this_property": ["Our DFT code, r²SCAN+U single point with Bader charges (12 atoms, 288 k-points, spin-polarised): 67 s on 4 vCPUs (AMD EPYC)."]}}